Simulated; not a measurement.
{"material": "amorphous SiO₂/largely crystalline HfO₂ with an oxide layer of 75% Ca and 25% W", "family": "dipole layers between amorphous silica and largely crystalline hafnia", "design": {"dopant": "W", "codopant": "Ca", "share": 75}, "added_cations_1e14_per_cm2": {"Ca": 5.44, "W": 1.81}, "method": "Learned potentials made this structure. NEP89 quenched the two films, and PET-MAD relaxed them, and then, with every mass set to 25 u, melted the middle of the stack at 5000 K, held it at 3200 K for 4.5 ps, cooled it to 1400 K in 9 ps and then to 100 K, and relaxed it. r²SCAN at 500 eV (PAW, Γ point, dipole correction) then relaxed it for up to 12 steps, towards 0.12 eV/Å. Atoms tagged 0 stayed where the potentials put them, and those tagged 2 moved as one body. The undoped stacks' and crystalline oxides' values were calculated beforehand in the DFT code, with the same PAW files. A threshold shift is the vacuum step of a blank, which is the same stack with a layer of HfO₂, less this stack's.", "check_against_measurements": "This method missed its check: for six elements, differences between mean shifts were 0.32 V off, where 0.25 was allowed and predicting no change gives 0.44. That supports a large change's direction, and not its size. The other quantities are unchecked. No measured shift was compared for Ca. No measured shift was compared for W.", "limits": "There is no silicon channel, gate metal or fixed charge, and the layer was put at the interface by hand. The potentials have no explicit long-range electrostatics. PET-MAD's energies favour large dipoles more than r²SCAN's do, so it probably exaggerates differences between layers. The slab's free faces can set its gap. The melt's height is fixed by an assumed volume for each oxide, which the added thickness mostly repeats.", "note": "This is one small glass. Its step scatters from glass to glass by 0.6 to 1.2 V, depending on the layer, so only the mean of many is a prediction. A state's shares are as the DFT code divides it among the atoms, and another division would give other shares.", "zero_of_the_shifts": "The blank only adds HfO₂ to HfO₂, which should shift nothing, yet its vacuum step lies 0.26 ± 0.05 V from that of the stack with no layer, for an unknown cause. So the zero of these shifts is unsure by about that much, and those from the blank were mostly more negative than the measured ones.", "threshold_shift_of_all_cells_V": {"mean": -0.67, "standard_error": 0.084, "cells": 128, "mean_from_the_stack_with_no_layer": -0.406}, "r2SCAN": {"vacuum_step_hafnia_less_silica_eV": 0.722, "slab_gap_eV": 2.156, "highest_filled_state_shares": {"Si": 0.0, "O": 0.95, "Hf": 0.04, "W": 0.0, "Ca": 0.0}, "lowest_empty_state_shares": {"Si": 0.01, "O": 0.4, "Hf": 0.03, "W": 0.56, "Ca": 0.01}, "threshold_shift_V": -2.25, "largest_force_left_eV_per_angstrom": 0.253, "dopants": {"Ca": {"effective_coordination_number": 5.02, "oxygen_bond_angstrom": 2.348, "share_of_its_oxygens_on_Si": 0.44, "share_of_its_oxygens_on_Hf": 0.6}, "W": {"effective_coordination_number": 4.94, "oxygen_bond_angstrom": 1.863, "share_of_its_oxygens_on_Si": 0.2, "share_of_its_oxygens_on_Hf": 0.6}}, "Si_O_Si_bridges": 43, "oxygens_on_one_Si": 10, "O_O_bonds": 0}, "structure_from_the_learned_potentials": {"cell_angstrom": [10.5, 10.5, 29.0], "elements": "Si O O O O O O O O O Si O Si O O Si Si Si O O O O Si O O O O O Si O O Si O O O Si Si O O O O O O O O Si O Si O O Si Si Si O Si Si Si Si O O Si O O Si O O O Si O O Si O O O Hf Hf Hf O O Hf Hf O O O O Hf O O O Hf O O Hf O O O Hf O O Hf Hf Hf O Hf O O O O Hf O Hf O O O Hf Hf O O O O Hf O Hf O Hf O O O O Hf O O O O O O O Hf O O O O Hf Hf W O O Ca W Ca O O Ca O O O Ca O O O O O Ca Ca", "tags": "10111111100010110000100100100100111111000100100010111111100011001100011121121111111122221112121212122121122122222111212221212212122211211121122211111111111111111111", "positions_angstrom": [[9.742, 4.352, 15.978], [1.604, 3.578, 8.622], [8.922, 1.554, 9.803], [2.68, 3.894, 11.249], [9.506, 6.467, 12.353], [8.085, 9.616, 9.767], [6.935, 0.289, 11.873], [0.274, 5.659, 16.169], [5.498, 9.2, 10.463], [5.848, 6.997, 8.985], [1.526, 3.075, 7.089], [8.261, 9.441, 5.358], [5.853, 1.495, 11.671], [1.726, 1.472, 7.024], [7.431, 8.146, 11.894], [2.944, 6.898, 13.563], [8.939, 3.014, 6.004], [4.393, 4.19, 7.031], [9.164, 0.213, 7.481], [5.529, 4.785, 5.972], [4.866, 1.196, 10.414], [5.599, 0.946, 6.186], [9.341, 0.075, 5.863], [4.506, 7.296, 13.478], [7.541, 5.536, 7.542], [2.897, 3.779, 6.425], [4.833, 4.267, 12.863], [0.413, 10.182, 5.601], [8.28, 0.438, 8.801], [2.075, 7.24, 12.229], [4.138, 5.215, 8.264], [7.196, 8.347, 5.99], [1.107, 5.632, 10.238], [7.246, 5.405, 12.004], [0.651, 0.436, 10.076], [10.202, 1.546, 10.835], [1.48, 9.665, 9.488], [8.855, 4.63, 14.691], [1.435, 9.415, 7.841], [3.192, 10.084, 5.953], [8.231, 4.339, 5.301], [9.971, 1.42, 12.409], [5.116, 2.912, 7.727], [6.744, 0.899, 8.516], [8.262, 6.686, 9.857], [7.1, 5.345, 5.982], [7.702, 2.66, 7.028], [7.386, 6.855, 8.486], [2.945, 9.904, 10.146], [7.171, 6.848, 5.302], [1.437, 4.049, 10.164], [4.62, 6.107, 9.468], [3.229, 4.006, 12.785], [6.616, 2.942, 11.533], [4.463, 10.242, 9.775], [8.194, 6.725, 11.508], [7.022, 9.421, 10.974], [1.708, 10.411, 6.585], [7.702, 8.119, 7.519], [9.097, 1.572, 5.212], [5.97, 4.442, 11.733], [3.421, 10.276, 17.564], [4.488, 10.1, 8.182], [6.295, 1.896, 7.325], [0.989, 8.235, 10.073], [2.79, 2.682, 13.604], [5.653, 8.899, 6.008], [4.717, 10.113, 6.573], [10.487, 3.394, 6.515], [5.197, 5.014, 10.484], [1.875, 7.01, 10.644], [3.383, 6.971, 10.018], [4.624, 5.803, 23.788], [6.296, 2.261, 20.129], [5.058, 5.785, 18.632], [6.062, 9.306, 22.261], [10.374, 9.2, 18.248], [1.194, 7.588, 18.082], [3.789, 4.376, 17.883], [7.521, 0.585, 19.705], [10.403, 5.876, 18.375], [1.036, 5.915, 20.124], [8.803, 9.454, 19.619], [6.371, 5.825, 20.196], [2.182, 5.805, 23.736], [0.812, 2.306, 22.256], [9.874, 9.305, 23.787], [4.948, 0.556, 21.97], [3.622, 5.704, 20.083], [2.335, 0.514, 19.6], [4.94, 1.528, 12.987], [10.196, 7.556, 21.973], [2.438, 7.505, 19.728], [4.949, 7.554, 21.974], [2.238, 0.883, 15.289], [10.198, 4.056, 21.972], [5.362, 8.84, 14.489], [2.182, 2.306, 23.729], [6.256, 9.357, 20.052], [8.728, 4.054, 23.365], [6.065, 2.305, 22.266], [7.684, 3.991, 19.593], [9.874, 5.805, 23.787], [7.772, 7.537, 19.585], [3.821, 7.392, 18.232], [4.948, 4.054, 21.973], [2.223, 0.553, 21.774], [0.213, 3.031, 15.792], [0.813, 5.806, 22.261], [2.182, 9.309, 23.734], [3.476, 4.053, 23.362], [7.433, 2.308, 23.743], [7.476, 4.051, 21.78], [3.58, 9.316, 19.905], [2.542, 3.937, 19.654], [2.51, 9.386, 15.958], [7.475, 0.561, 21.781], [8.862, 10.346, 17.112], [7.475, 7.555, 21.78], [4.623, 9.304, 23.785], [3.476, 0.554, 23.359], [8.661, 2.188, 19.327], [6.062, 5.804, 22.263], [0.513, 9.277, 15.95], [3.477, 7.554, 23.363], [7.432, 9.309, 23.734], [8.854, 5.694, 19.742], [2.226, 4.057, 21.775], [1.008, 9.208, 20.093], [8.727, 7.555, 23.364], [9.876, 2.304, 23.785], [10.196, 0.555, 21.969], [3.652, 9.889, 14.146], [4.642, 8.498, 16.167], [4.623, 2.303, 23.788], [3.501, 2.14, 19.393], [9.145, 7.507, 18.003], [4.918, 9.085, 18.383], [7.433, 5.806, 23.736], [1.23, 4.232, 18.191], [6.338, 7.5, 18.196], [2.225, 7.555, 21.779], [0.813, 9.305, 22.26], [8.728, 0.555, 23.364], [7.41, 0.131, 16.092], [9.125, 4.311, 17.513], [2.664, 5.244, 13.714], [10.462, 2.385, 18.136], [3.892, 1.359, 14.554], [2.285, 4.3, 16.17], [0.209, 3.157, 10.755], [2.199, 7.564, 14.823], [9.176, 4.081, 12.662], [4.316, 2.54, 15.78], [7.395, 9.08, 15.106], [0.939, 0.422, 18.148], [10.477, 1.089, 14.676], [6.413, 4.268, 18.147], [6.404, 0.36, 17.769], [8.122, 1.426, 15.155], [1.122, 2.299, 20.168], [5.592, 0.405, 15.217], [10.342, 7.33, 14.773], [5.112, 2.455, 17.959]]}, "structure_after_r2SCAN": {"cell_angstrom": [10.5, 10.5, 29.0], "elements": "Si O O O O O O O O O Si O Si O O Si Si Si O O O O Si O O O O O Si O O Si O O O Si Si O O O O O O O O Si O Si O O Si Si Si O Si Si Si Si O O Si O O Si O O O Si O O Si O O O Hf Hf Hf O O Hf Hf O O O O Hf O O O Hf O O Hf O O O Hf O O Hf Hf Hf O Hf O O O O Hf O Hf O O O Hf Hf O O O O Hf O Hf O Hf O O O O Hf O O O O O O O Hf O O O O Hf Hf W O O Ca W Ca O O Ca O O O Ca O O O O O Ca Ca", "tags": "10111111100010110000100100100100111111000100100010111111100011001100011121121111111122221112121212122121122122222111212221212212122211211121122211111111111111111111", "positions_angstrom": [[9.268, 3.765, 15.7], [1.604, 3.578, 8.622], [8.927, 1.629, 9.674], [2.655, 3.799, 11.183], [9.432, 6.31, 12.356], [8.12, 9.621, 9.757], [6.983, 0.295, 11.81], [-0.234, 5.094, 15.906], [5.514, 9.193, 10.456], [5.848, 6.997, 8.985], [1.526, 3.075, 7.089], [8.261, 9.441, 5.358], [5.836, 1.444, 11.673], [1.726, 1.472, 7.024], [7.454, 8.113, 11.842], [2.694, 6.608, 13.601], [8.939, 3.014, 6.004], [4.393, 4.19, 7.031], [9.164, 0.213, 7.481], [5.529, 4.785, 5.972], [4.882, 1.192, 10.372], [5.599, 0.946, 6.186], [9.341, 0.075, 5.863], [4.257, 6.958, 13.428], [7.541, 5.536, 7.542], [2.897, 3.779, 6.425], [4.711, 4.122, 12.852], [0.413, 10.182, 5.601], [8.28, 0.438, 8.801], [1.894, 7.063, 12.248], [4.138, 5.215, 8.264], [7.196, 8.347, 5.99], [1.077, 5.604, 10.168], [7.12, 5.399, 12.0], [0.628, 0.407, 10.01], [10.181, 1.537, 10.712], [1.489, 9.637, 9.485], [8.332, 3.98, 14.442], [1.435, 9.415, 7.841], [3.192, 10.084, 5.953], [8.231, 4.339, 5.301], [9.782, 1.374, 12.229], [5.116, 2.912, 7.727], [6.744, 0.899, 8.516], [8.253, 6.63, 9.848], [7.1, 5.345, 5.982], [7.702, 2.66, 7.028], [7.386, 6.855, 8.486], [2.946, 9.903, 10.138], [7.171, 6.848, 5.302], [1.413, 4.031, 10.152], [4.614, 6.098, 9.485], [3.12, 3.789, 12.751], [6.566, 2.918, 11.552], [4.472, 10.234, 9.779], [8.142, 6.647, 11.509], [7.046, 9.409, 10.965], [1.708, 10.411, 6.585], [7.702, 8.119, 7.519], [9.097, 1.572, 5.212], [5.867, 4.401, 11.767], [3.268, 9.98, 17.609], [4.488, 10.1, 8.182], [6.295, 1.896, 7.325], [1.004, 8.216, 10.075], [2.667, 2.41, 13.46], [5.653, 8.899, 6.008], [4.717, 10.113, 6.573], [10.487, 3.394, 6.515], [5.144, 4.972, 10.484], [1.838, 6.954, 10.652], [3.369, 6.944, 10.057], [4.156, 5.062, 23.561], [5.897, 1.522, 19.908], [4.593, 5.05, 18.406], [5.595, 8.565, 22.035], [9.904, 8.473, 18.251], [0.705, 6.912, 17.868], [3.282, 3.634, 17.708], [7.144, -0.108, 19.517], [9.918, 5.156, 18.127], [0.573, 5.173, 19.869], [8.358, 8.707, 19.549], [5.902, 5.104, 19.965], [1.714, 5.064, 23.51], [0.344, 1.564, 22.029], [9.407, 8.564, 23.561], [4.48, -0.185, 21.743], [3.157, 5.004, 19.859], [2.001, -0.151, 19.396], [4.881, 1.328, 12.932], [9.729, 6.814, 21.747], [1.996, 6.763, 19.494], [4.481, 6.813, 21.748], [2.104, 0.778, 15.347], [9.73, 3.315, 21.745], [4.976, 8.514, 14.487], [1.714, 1.565, 23.503], [5.824, 8.638, 19.826], [8.26, 3.313, 23.138], [5.598, 1.564, 22.04], [7.225, 3.246, 19.369], [9.407, 5.064, 23.561], [7.281, 6.791, 19.389], [3.377, 6.696, 17.997], [4.48, 3.313, 21.747], [1.756, -0.188, 21.548], [-0.178, 2.517, 15.478], [0.346, 5.065, 22.035], [1.714, 8.568, 23.508], [3.008, 3.312, 23.135], [6.965, 1.567, 23.517], [7.008, 3.31, 21.554], [3.102, 8.558, 19.708], [2.035, 3.255, 19.433], [2.05, 9.242, 15.94], [7.008, -0.181, 21.554], [8.61, 9.723, 17.043], [7.007, 6.814, 21.553], [4.155, 8.563, 23.559], [3.008, -0.188, 23.133], [8.272, 1.481, 19.062], [5.594, 5.063, 22.037], [0.242, 9.114, 15.172], [3.009, 6.812, 23.136], [6.965, 8.567, 23.508], [8.382, 4.96, 19.487], [1.758, 3.316, 21.549], [0.564, 8.548, 19.909], [8.26, 6.813, 23.137], [9.408, 1.563, 23.558], [9.729, -0.187, 21.743], [3.338, 9.664, 14.06], [4.177, 8.181, 16.115], [4.156, 1.561, 23.562], [3.095, 1.527, 19.427], [8.69, 6.853, 17.841], [4.488, 8.391, 18.233], [6.965, 5.065, 23.51], [0.719, 3.493, 17.936], [5.885, 6.765, 17.969], [1.758, 6.814, 21.553], [0.345, 8.564, 22.033], [8.261, -0.186, 23.138], [7.182, -0.405, 15.997], [8.669, 3.627, 17.227], [2.421, 4.954, 13.664], [10.036, 1.577, 17.761], [3.758, 1.078, 14.463], [1.828, 3.637, 15.962], [0.188, 3.128, 10.706], [1.966, 7.228, 14.873], [8.94, 3.754, 12.463], [4.277, 2.257, 15.623], [7.014, 8.563, 15.018], [0.777, -0.533, 17.667], [10.25, 0.666, 14.298], [5.932, 3.518, 17.952], [6.137, -0.261, 17.606], [7.954, 0.851, 15.066], [0.632, 1.476, 19.835], [5.357, 0.032, 15.137], [10.156, 6.98, 14.582], [4.612, 1.661, 17.853]]}, "run_times": ["melt and quench of 2 cells with the learned potential PET-MAD, 64 runs (164 atoms): 2,000 to 4,723 s each on 4 vCPUs (AMD EPYC, Intel Xeon).", "r²SCAN relaxation, 128 runs (164 atoms): 108 to 701 s each on 16 vCPUs (AMD EPYC, Intel Xeon).", "HSE06 single point, 4 runs (164 atoms): 412 to 460 s each on 16 vCPUs (AMD EPYC)."]}